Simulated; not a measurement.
{"formula": "SrSi7N10", "space_group": "Pc", "property": "point defect", "of": {"defect": "Sr vacancy"}, "method": {"name": "HSE06 supercell at one k-point, with the atoms held where r²SCAN left them after a search in PBEsol, and corrected for its size", "program": "VASP 6.6.1, with our DFT code for the band gap and the permittivities, and pydefect 0.10.1 for the correction", "known_error": "This sort of defect wasn't checked systematically, but donors' levels deeper than 0.1 eV were 0.3 eV from measured ones on average, and anion vacancies' 0.5 eV; it binds localised holes less deeply than our study in r²SCAN, by up to 2 eV in the widest gaps."}, "notes": ["Charges from +4 to −2 were calculated, in a supercell of 72 atoms whose images lie 9.6 Å apart. There, at one mean-value k-point, away from Γ, VASP relaxed 44 defect structures with PBEsol, and then, with r²SCAN, the best at each charge that the defect held. A relaxation stops, often at its first step in the second functional, once it is predicted to gain under 4 meV more in the first or 8 meV in the second, and that gain is counted. One that runs out of steps may have up to 50 meV left. The size correction (after Kumagai and Oba) uses a static permittivity of 9 to 25 by axis.", "At a charge of 0 or above, the vacancy's holes can bond the anions around it in many ways. So further starting structures brought those anions together, or moved one towards the empty site. The most promising new structures, if any, were also relaxed in r²SCAN, and count where it finds them clearly lower. A still lower one isn't ruled out.", "Only the nearest neighbours are listed, so longer bonds may be left out.", "The remaining notes are on the crystal's structure and ground state.", "The gap in r²SCAN is typically 20 to 30% too narrow, by our tests."], "caution": "Some of these results are doubtful; see the notes after them.", "values": {"host_band_gap_eV": 5.32, "stable_charges": null, "transition_levels": [{"charges": "+1/-1", "above_valence_band_eV": null, "below_conduction_band_eV": null}, {"charges": "-1/-2", "above_valence_band_eV": 1.3, "below_conduction_band_eV": 4.02}]}, "structure": {"cell": {"a": 6.835, "b": 6.729, "c": 9.61, "beta": 106.11}, "sites": [["Sr", "2a", 0.005, 0.0507, 0.0054], ["Si", "2a", 0.1015, 0.3761, 0.3556], ["Si", "2a", 0.2852, 0.3654, 0.6721], ["Si", "2a", 0.4121, 0.0258, 0.3372], ["Si", "2a", 0.467, 0.3708, 0.9773], ["Si", "2a", 0.5972, 0.0267, 0.649], ["Si", "2a", 0.6548, 0.3805, 0.2811], ["Si", "2a", 0.8419, 0.395, 0.5913], ["N", "2a", 0.0635, 0.3821, 0.532], ["N", "2a", 0.2037, 0.156, 0.3335], ["N", "2a", 0.2471, 0.416, 0.8405], ["N", "2a", 0.3827, 0.1317, 0.6879], ["N", "2a", 0.4524, 0.4619, 0.1411], ["N", "2a", 0.5043, 0.1175, 0.9931], ["N", "2a", 0.6319, 0.1298, 0.3006], ["N", "2a", 0.6644, 0.4986, 0.4406], ["N", "2a", 0.7952, 0.1659, 0.6437], ["N", "2a", 0.872, 0.422, 0.2263]], "relaxed_in": "r²SCAN", "starting_structure": "a calculated one from the Materials Project"}, "ground_state": {"method": "r²SCAN", "program": "our DFT code", "energy_above_hull_meV_per_atom": 16, "magnetic_order": "none"}, "notes_on_the_results": {"notes": ["VASP then ran HSE06 on four of the defect's structures and on the perfect cell, with the atoms held. Those are the states that were stable in r²SCAN or might become so, and the hybrid hasn't tested any other charge. The valence-band top is the perfect cell's highest level, moved by r²SCAN's step from its k-point to the true top, and the gap of 5.3 eV is HSE06's by our DFT code.", "As the Fermi level rises through the gap, the defect's charge seems to go from +1 to −1, then −2. (+1/−1) isn't settled: at a charge of 0, a further hole may well be held like the one before it, but this method can't show by how much. Whatever that state's energy, the charges +1 and −1 cross 0.47 eV above the valence-band top and 4.86 eV below the conduction-band bottom, so the acceptor level is at least that deep. The charge of +1 may not be stable at all, since the state at a charge of 0 may lie lower. (−1/−2) lies 1.30 eV above the valence-band top and 4.02 eV below the conduction-band bottom.", "Counting from the valence-band top, the study from r²SCAN's energies, in the same gap, has (+1/−1) unsettled at 0.23 eV; (−1/−2) at 1.72 eV. That study's energy at a charge of −1 isn't plain r²SCAN's, whose self-interaction tends to spread a carrier. The trapped hole's energy is taken from its orbital, as calculated in the same structure without that carrier. Not all of that study's levels are settled.", "At a charge of −2, its 6 nearest N (at first 2.65 to 3.15 Å away) move about 0.15 Å outwards. At a charge of −1, with one unpaired electron and 75% of the atoms' spin on one N, its 6 nearest N (at first 2.65 to 3.15 Å away) move by up to 0.2 Å outwards. At a charge of +1, with one unpaired electron and 87% of the atoms' spin on two N, one N atom nearby moves 1.1 Å, and then has 1 N at 1.40 Å, while one other N atom moves 1.0 Å.", "At a charge of +1, HSE06 leaves a force of 1.0 eV/Å, net of any in the perfect cell, on an atom, so that state might gain up to some tenths of an eV by relaxing. With self-interaction taken out, the study in r²SCAN traps a hole 1.72 eV from the valence-band top, at a charge of −1. Methods can differ by half an eV or more on such a carrier, even on one structure.", "HSE06 often makes so wide a gap too narrow, by a few tenths of an eV or, in the widest, by over 2 eV, so levels may lie further from one edge or both than is given, and one just inside the true gap may be missed."]}, "run_times": {"this_property": ["Our DFT code, r²SCAN single point (36 atoms, 24 k-points): 22 s on 4 vCPUs (AMD EPYC).", "Our DFT code, HSE06 single point with band energies (36 atoms, 12 k-points, bands at 1 k-point): 1.8 min on 16 vCPUs (AMD EPYC).", "Our DFT code, r²SCAN single point with band energies (36 atoms, 48 k-points, bands at 4 k-points): 13 s on 16 vCPUs (AMD EPYC).", "Our DFT code, r²SCAN DFPT Γ-point phonons, permittivity and Born charges with their ground state (36 atoms, 24 k-points, further k-points of its own for the field's response): 1.7 min on 16 vCPUs (AMD EPYC).", "pydefect, finite-size charge corrections, 43 runs: 2 to 7 s each on 4 vCPUs (AMD EPYC), summing to 2.0 min.", "Its runs, timed or not, include those on the perfect crystal, and the semilocal search for the defect's structures."]}}